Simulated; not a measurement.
{"formula": "C18H12Lu2O14", "space_group": "P-1", "property": "point defect", "of": {"defect": "Cl on O's site", "site": ["O", "2i", 0.3583, 0.5502, 0.3346]}, "method": {"name": "r²SCAN+rVV10 supercell at one k-point, searched from several starting structures in PBEsol, relaxed in VASP, given its energies by single points in our DFT code, corrected for its size, and set against HSE06's band edges", "program": "VASP 6.6.1 for the supercells' structures, with our DFT code for their energies, our DFT code for the band edges and the permittivity, and pydefect 0.10.1 for the correction", "known_error": "Twenty donors' levels were 0.15 eV from measured ones on average, but the seven deeper than 0.1 eV were 0.4 off and the worst 1.4; formation energies were 0.5 eV off for Schottky and Frenkel pairs, nearly all in halides, and a like calculation of neutral oxygen vacancies was 0.8 eV off. All those tests but the oxygen vacancies' had VASP's energies for the supercells, and not our DFT code's. The cells weren't relaxed again in our DFT code, which would usually change the energies only slightly."}, "notes": ["The remaining notes are on the crystal's structure and ground state.", "The gap in r²SCAN+rVV10 is typically 20 to 30% too narrow, by our tests."], "caution": "Some of these results are doubtful; see the notes after them.", "values": {"host_band_gap_eV": 4.33, "stable_charges": [1, 0], "further_charges_may_be_stable": true, "transition_levels": [{"charges": "+1/0", "above_valence_band_eV": null, "below_conduction_band_eV": null}], "formation_energy_with_fermi_level_at_valence_band_top_eV": {"+1": -0.64, "0": null}, "formation_energy_with_fermi_level_in_mid_gap_eV": 1.52, "growth_for_these_energies": {"chemical_potentials_from_elements_at_0_K_eV": {"Cl": -1.41, "O": -2.08}, "in_equilibrium_with": ["the phases into which the crystal would decompose, in its place", "elemental C", "solid CO₂ from the Materials Project", "solid H₂O from the Materials Project", "solid Lu(CO₃)(OH) (structure by analogy)", "solid LuCl₃·6H₂O (structure by analogy)"]}}, "structure": {"cell": {"a": 6.957, "b": 7.426, "c": 10.077, "alpha": 74.88, "beta": 71.67, "gamma": 87.99}, "sites": [["Lu", "2i", 0.1886, 0.2836, 0.4863], ["H", "2i", 0.228, 0.4101, 0.1489], ["H", "2i", 0.182, 0.8046, 0.0889], ["H", "2i", 0.3398, 0.3887, 0.8959], ["H", "2i", 0.276, 0.6606, 0.332], ["H", "2i", 0.4314, 0.8085, 0.8497], ["H", "2i", 0.4937, 0.5859, 0.333], ["C", "2i", 0.0639, 0.4905, 0.8565], ["C", "2i", 0.126, 0.4659, 0.7077], ["C", "2i", 0.1281, 0.4477, 0.0839], ["C", "2i", 0.1913, 0.4373, 0.9415], ["C", "2i", 0.212, 0.9886, 0.2794], ["C", "2i", 0.3222, 0.8888, 0.0496], ["C", "2i", 0.3602, 0.997, 0.1339], ["C", "2i", 0.4176, 0.9285, 0.5575], ["C", "2i", 0.4613, 0.8909, 0.9161], ["O", "2i", 0.0317, 0.5374, 0.6193], ["O", "2i", 0.1117, 0.8344, 0.3485], ["O", "2i", 0.198, 0.1291, 0.3273], ["O", "2i", 0.2471, 0.9887, 0.6062], ["O", "2i", 0.2672, 0.357, 0.6723], ["O", "2i", 0.3583, 0.5502, 0.3346], ["O", "2i", 0.4707, 0.7638, 0.5921]], "relaxed_in": "r²SCAN+rVV10", "starting_structure": "a measured one from the Crystallography Open Database"}, "ground_state": {"method": "r²SCAN+rVV10", "program": "our DFT code", "energy_above_hull_meV_per_atom": 130, "magnetic_order": "none"}, "notes_on_the_results": {"notes": ["Charges from +1 to −1 were calculated, in a supercell of 92 atoms whose images lie 10.0 Å apart. There, at one mean-value k-point, away from Γ, VASP relaxed eleven defect structures with PBEsol, and then, with r²SCAN+rVV10, the best at each charge that the defect held. A relaxation stops, often at its first step in the second functional, once it is predicted to gain under 4 meV more in the first or 8 meV in the second, and that gain is counted. One that runs out of steps may have up to 50 meV left. The size correction (after Kumagai and Oba) uses a static permittivity of 4.1 to 5.9 by axis. Of three sites it is on the one that is lowest at a charge of +1, by 0.47 and 1.25 eV in PBEsol. Its other charges were started only there, and on another site its levels may differ. Of the seven sites that O has, only three were calculated.", "Aligned by the mean electrostatic potential, HSE06's valence-band top lies 0.66 eV below r²SCAN+rVV10's, and its conduction-band bottom 0.38 eV above r²SCAN+rVV10's, whose gap is 3.29 eV with the supercell's settings. Unless it is said below, a deep level stays put while those edges move, so its depth changes by that edge's shift.", "The formation energies and levels are from single points in our DFT code with r²SCAN+rVV10, at the same k-point, on the structures that VASP relaxed: the perfect cell's and the defect's at charges of +1 and 0. The elements' energies are our DFT code's too, as the chemical potentials are. The structures, the spins, the orbitals that decide which states count, the trapped electron's binding and the band masses are VASP's. So are r²SCAN's own gap and band edges above.", "The level (+1/0) isn't settled: at a charge of 0, the search for a trapped electron found only one that has at most a quarter of its orbital on any one atom, and whose depth this method can't give. Such a carrier can still be a small polaron that one atom shares with its neighbours. By r²SCAN or r²SCAN+rVV10, with the self-interaction taken out, most that we examined had over two thirds of their orbital on seven atoms. It isn't known whether the defect can turn negative.", "At a charge of +1, it has 2 H at 1.79 to 1.82 Å, where O had 2 H at 0.98 Å, and lies 0.6 Å off the site, and 2 H atoms have moved 0.8 Å away from the defect's site.", "By these energies the crystal can't form from H₂ and O₂ at 1000 K and 1 bar (−0.71 eV for H and −1.10 eV for O), so, of the growths that its competing phases allow, the one that needs the least of those gases is taken, whether or not it is the best. These energies put the crystal 130 meV per atom above its competing phases of other formulas, so it is taken as level with them, which narrows the chemical potentials' range or fixes them.", "At a charge of −1 the extra electrons spread widely from each of the search's usual starting structures that settled in PBEsol, whose conduction band lies too low. A DX centre isn't ruled out.", "These further numbers aren't settled. A state at a charge of 0 isn't counted, since a carrier might trap itself more deeply. If it is counted, then by r²SCAN+rVV10's own states, at +1 and 0, (+1/0) lies 1.11 eV below the conduction-band bottom. At a charge of 0 the search for a trapped electron found one that is bound by 1.59 eV, but only 20% of it lies on its leading atom. The distortion that traps the electron costs 0.61 eV, so that its light would peak at 2.12 eV.", "These numbers aren't settled, and are only for information. With the Fermi level at the valence-band top, the formation energy came out at 3.43 eV or less at a charge of 0. A bound isn't a run's energy, but that of the next charge with a weakly bound carrier added.", "With the Fermi level less than 0.64 eV above the valence-band top its energy is below zero, so it would form until it had pushed the Fermi level back. No growth is in equilibrium with so unstable a crystal. Its own atoms' chemical potentials are on average 0.13 eV higher than those that are used, and one element's may be many times that, which would shift the formation energies, but not the levels. The supercell's shape and volume were held, and the strain around this Cl reaches its images, so the formation energies may be too high or too low.", "Only the nearest neighbours are listed, so longer bonds may be left out. HSE06 often makes so wide a gap too narrow, by a few tenths of an eV or, in the widest, by over 2 eV, so levels may lie further from one edge or both than is given, and one just inside the true gap may be missed. The edges' error also passes into the formation energies of charged states, and of those with a shallow or localised carrier."]}, "run_times": {"this_property": ["Our DFT code, r²SCAN single point, 2 runs (46 atoms): 8 s (24 k-points) and 24 s (100 k-points) on 16 vCPUs (AMD EPYC).", "Our DFT code, r²SCAN single point with band energies, 3 runs (46 atoms, 24 k-points): from 16 s (bands at 15 k-points) to 28 s (bands at 108 k-points) on 16 vCPUs, summing to 61 s.", "Our DFT code, HSE06 single point with band energies (46 atoms, 12 k-points, bands at 3 k-points): 2.6 min on 16 vCPUs (AMD EPYC).", "Our DFT code, r²SCAN single point with band energies (46 atoms, 48 k-points, bands at 4 k-points): 8 s on 16 vCPUs (AMD EPYC).", "Our DFT code, r²SCAN DFPT Γ-point phonons, permittivity and Born charges with their ground state (46 atoms, 24 k-points, further k-points of its own for the field's response): 4.3 min on 16 vCPUs (Intel Xeon).", "pydefect, finite-size charge corrections, 17 runs: 2 to 4 s each on 4 vCPUs, summing to 38 s.", "Our DFT code, r²SCAN+rVV10 single point, 3 runs (92 atoms, 1 k-point): from 21 s to 64 s (spin-polarised) on 4 vCPUs (Intel Xeon), summing to 1.9 min.", "Our DFT code, r²SCAN+rVV10 single point with band energies (46 atoms, 48 k-points, bands at 4 k-points): 91 s on 4 vCPUs (Intel Xeon).", "Its runs, timed or not, include those on the perfect crystal, and any on an element, but not those behind its hull of competing phases."]}}